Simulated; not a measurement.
{"formula": "Ca3SeO6", "space_group": "R-3", "property": "elastic stiffness", "method": {"name": "r²SCAN, from the stresses under strains of about 1% with the atoms relaxed, at 0 K", "program": "dft", "known_error": "In our tests of r²SCAN on semiconductors and insulators without moments, the bulk modulus was typically 6% from the measured one (167 crystals), and the shear modulus 4%, mostly too high (57)."}, "notes": ["The constants are the independent ones, in Voigt's notation, with x along a and y in the plane of a and b.", "The first three moduli are a polycrystal's, as Hill's means of Reuss's and Voigt's bounds, and they give the sound speeds and the Debye temperature. The hydrostatic bulk modulus is a single crystal's, in the limit of zero pressure. The minimum conductivity is Cahill's estimate of what vibrations alone would carry in the same solid fully disordered, at high temperature, and isn't the crystal's.", "An elastically stable crystal can still have unstable vibrations.", "The remaining notes are on the crystal's structure and ground state.", "The gap in r²SCAN is typically 20 to 30% too narrow, by our tests."], "structure": {"cell": {"a": 9.181, "c": 10.778}, "sites": [["Ca", "18f", 0.0391, 0.2689, 0.2072], ["Se", "3a", 0, 0, 0], ["Se", "3b", 0, 0, 0.5], ["O", "18f", 0.026, 0.1716, 0.9016], ["O", "18f", 0.0264, 0.1768, 0.4063]], "relaxed_in": "r²SCAN", "starting_structure": "a calculated one from the Alexandria database"}, "values": {"bulk_modulus_GPa": 117, "shear_modulus_GPa": 51.9, "young_modulus_GPa": 136, "poisson_ratio": 0.31, "elastically_stable": true, "elastic_constants_GPa": {"C11": 203, "C12": 74.2, "C13": 84.4, "C33": 165, "C44": 46.2, "C14": -0.9, "C15": 9.1}, "density_g_per_cm3": 3.74, "hydrostatic_bulk_modulus_GPa": 117, "bulk_modulus_bounds_GPa": [117, 117], "shear_modulus_bounds_GPa": [50.5, 53.2], "universal_anisotropy_index": 0.27, "bulk_over_shear_modulus": 2.26, "young_moduli_along_x_y_z_GPa": [151, 151, 114], "linear_compressibilities_along_x_y_z_per_TPa": [2.56, 2.56, 3.44], "longitudinal_sound_speed_km_per_s": 7.06, "transverse_sound_speed_km_per_s": 3.72, "mean_sound_speed_km_per_s": 4.16, "debye_temperature_K": 526, "minimum_lattice_thermal_conductivity_W_per_m_K": 1.5}, "ground_state": {"method": "r²SCAN", "program": "dft", "energy_above_hull_meV_per_atom": 28, "magnetic_order": "none"}, "notes_on_the_results": {"notes": ["The remaining notes are on the crystal's structure and ground state.", "Another structure of this formula, one built by analogy with a form of Ca₃TeO₆, in space group P2_1/c, lies 18 meV per atom below the crystal."]}, "run_times": {"this_property": ["r²SCAN relaxation in a fixed cell for the elastic constants, 5 runs (20 atoms, 81 k-points): from 8 s (1 step) to 26 s (5 steps) on 16 vCPUs (AMD EPYC), summing to 95 s."]}}